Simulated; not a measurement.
{"step": "HCN* → CH* + N*", "covered_by": "Si*, 18 in the cell, or 14.5 a nm²", "face": "tetragonal WSi₂(112)", "about": "Part of a network of reactions for the thermal atomic layer deposition of WSi2 on itself. The slab was cut from the crystal at rev-vdW-DF2's lattice (a = 3.226, c = 7.858 Å), and is 8.4 Å thick, with its lowest 57% of atoms held and Si outermost. In rev-vdW-DF2 it had the lowest surface energy of 19 endings of 9 low-index faces that aren't polar, each in its smallest cell, at chemical potentials midway between those of the film's equilibria with its two neighbouring solids. In rev-vdW-DF2's tests of this slab with Cl, CO and an adatom, a finer k-mesh than the energies' moved an energy of adsorption by up to 0.005 eV (0.3%), a wider cell (where the site was the same) by 0.04 eV (2.4%), and more held layers by 0.09 eV (5.5%), where the percentages are of those energies' mean size. Its outer atoms shift off their symmetric places, in patterns that lie within 0.02 eV a cell of one another. The film is taken to be this form of the crystal, though it may grow in another, or be amorphous.", "method": "Plane-wave PAW DFT in our DFT code. rev-vdW-DF2 made the structures and vibrations, from starts that learned potentials proposed, and r²SCAN+rVV10, optB88-vdW and RPBE are single points on those structures. optB88-vdW is close kin to rev-vdW-DF2, so their agreement shows little. RPBE has no dispersion, so it binds large fragments too weakly, to the slab and to each other. A star marks what is adsorbed. Energies are electronic, with no zero-point energy unless they say so. PET-MAD ran with D3 dispersion. The slab is W24Si60, with its lowest 48 atoms held, in a cell of 1.24 nm² by 27.5 Å, with a dipole correction. Its k-mesh is 2×2 shifted for structures and 3×3 for energies, which are extrapolated from a Gaussian smearing of 0.2 eV. Each energy had a search for lower electronic states. rev-vdW-DF2's also tested for a magnet, and the other methods have spin only where it found one. In a bond or a structure the slab's atoms are marked (s) and the layer's (l), and z is from the slab's highest atom under the layer alone. Atoms count as bonded within 1.22 times the sum of their covalent radii plus 0.1 Å, and hollows of different stacking aren't told apart. Wavenumbers are with the slab held still, so by the reduced mass the stretch of a bond to one of its atoms is too low, by up to about half where that atom is much the lighter. The layer is held still too, so the stretch of a heavy atom's bond to one of its light atoms can be several times too low. The layer serves as the surface. Its atoms stay near their places in the lowest arrangement found in which all touch the slab, and none of the slab's moves by over about 1.8 Å. Each energy is taken against that layer alone. Whatever the equation names is added to the whole layer. Whether such a layer would form, or last at a process's temperature, isn't tested here. Each reactant and product is at its lowest found, in a cell of its own with the whole layer.", "the_layer_alone_in_rev-vdW-DF2": {"copies_by_their_bonds": {"Si to 1 Si": 7, "Si to 2 Si and 1 W": 6, "Si to 2 Si": 2, "Si to 1 Si and 1 W": 1, "Si to 3 Si and 1 W": 1, "Si to 3 Si": 1}, "contacts_of_bonding_length_between_copies": {"Si–Si": 27}, "it_rebuilds_the_face": "It moves atoms of the slab by up to about 1.4 Å."}, "search": "The learned potential PET-MAD began 18 scans and 40 guesses with the bonds half made, and refined the lowest. DFT tried 1 of its lowest paths, and a lower one may exist. Moves between sites are taken to be faster than the step.", "known_errors": ["Against 15 barriers of small molecules on Ru, Rh, Ir and NiAl, derived from measurements (three are those of functionals that match molecular beams, one of them RPBE), the mean absolute error was 0.41 eV (46% of the mean size) in rev-vdW-DF2, 0.50 (55%) in r²SCAN+rVV10, 0.35 (39%) in optB88-vdW and 0.16 (18%) in RPBE. On average rev-vdW-DF2 put the 7 from the gas 0.56 eV (77%) too low, the 5 splittings on the surface 0.29 eV (31%) too low and the 3 recombinations 0.28 eV (22%) too high. In rev-vdW-DF2, 29 differences between them of over 0.2 eV (0.87 on average) were 58% off, and 86% had the right sign. So rev-vdW-DF2 missed our pass mark (0.2 eV and 25%, with differences under 50% off and 85% right in sign). RPBE met it. Trends between faces are barely tested. No measured case had a halogen, a precursor or a large ligand, or was on Mo or a silicide.", "That check is of clean faces. Among spectators only two values were checked, water's binding among O on Ru and CO's barrier to burning among O on Rh (with 0.44 of a layer, against the measured 0.5), and the mean absolute error was 0.18 eV (20% of the mean size) in rev-vdW-DF2, 0.33 (37%) in r²SCAN+rVV10, 0.18 (21%) in optB88-vdW and 0.27 (30%) in RPBE. These are too few for a pass.", "A lower arrangement may exist. A fragment that is no step's reactant has seldom had such a start.", "Of 161 random states and tops on covered faces, a search twice as long from another seed found one lower by over 0.1 eV for 29 (18%), by 1.12 eV at most, and only a higher one for 25. It found one for 1 of the 2 that had none.", "In 14 random cases with no spin in the narrower cells, VASP's r²SCAN+rVV10 gave the saddles' heights over their two ends within 0.008 eV of this program's on average (1.0% of their mean size), and 0.04 eV at worst."], "outcome": "The top is a saddle that was converged on DFT's forces, with a negative curvature along its mode. DFT relaxations from its two sides gave the structures before and after it. Those could stop at 0.05 eV/Å, so either may be a shelf and no true minimum.", "top_above_the_reactants_eV": {"covered": {"rev-vdW-DF2": 0.27}, "clean": {"rev-vdW-DF2": 0.95, "r²SCAN+rVV10": 0.99, "optB88-vdW": 0.91, "RPBE": 0.95}}, "top_above_the_free_molecule_eV": {"covered": {"rev-vdW-DF2": -1.41, "r²SCAN+rVV10": -1.78, "optB88-vdW": -1.58, "RPBE": -0.71, "range": "1.07 eV, 78% of their mean size (0.37 eV without RPBE)", "signs": "agree"}, "clean": {"rev-vdW-DF2": -0.65, "r²SCAN+rVV10": -0.79, "optB88-vdW": -0.62, "RPBE": 0.13}}, "top_above_the_products_eV": {"covered": {"rev-vdW-DF2": 2.23, "r²SCAN+rVV10": 2.4, "optB88-vdW": 2.01, "RPBE": 2.14, "range": "0.39 eV, 18% of their mean size (0.39 eV without RPBE)"}, "clean": {"rev-vdW-DF2": 1.93, "r²SCAN+rVV10": 2.03, "optB88-vdW": 1.96, "RPBE": 1.92}}, "reaction_energy_eV": {"covered": {"rev-vdW-DF2": -1.96, "RPBE": -1.74, "signs": "agree"}, "clean": {"rev-vdW-DF2": -0.98, "r²SCAN+rVV10": -1.05, "optB88-vdW": -1.05, "RPBE": -0.98}}, "rise_of_the_top_from_the_clean_face_eV": {"rev-vdW-DF2": -0.76, "r²SCAN+rVV10": -0.99, "optB88-vdW": -0.96, "RPBE": -0.84, "range": "0.23 eV, 26% of their mean size (0.23 eV without RPBE)", "signs": "agree"}, "rates": {"about": "By transition-state theory, at kT/h over the highest in free energy of the top and the two sides, with no tunnelling, diffusion or count of equivalent paths. Where two fragments meet, a constant is per site, and is to be multiplied by both coverages. The adsorbate's atoms vibrate harmonically on a rigid slab, with imaginary modes and those under 50 cm⁻¹ raised to that, which understates the entropy of what is loosely bound. They leave out the layer's own vibrations and the entropy of its arrangements.", "°C": [200, 300, 400], "forward": {"rev-vdW-DF2_zero_point_change_to_the_top_eV": -0.07, "rev-vdW-DF2_prefactor_over_the_top_at_300_°C_per_s": "4.0e+12", "log10_rate_constant_per_s": {"rev-vdW-DF2": [10.4, 10.8, 11.1], "r²SCAN+rVV10": [11.7, 11.9, 12.0], "optB88-vdW": [12.1, 12.2, 12.3], "RPBE": [9.0, 9.7, 10.1], "range": [3.1, 2.5, 2.2], "range_without_RPBE": [1.7, 1.4, 1.2]}}, "backward": {"rev-vdW-DF2_zero_point_change_to_the_top_eV": -0.06, "rev-vdW-DF2_prefactor_over_the_top_at_300_°C_per_s": "1.5e+13", "log10_rate_constant_per_s": {"rev-vdW-DF2": [-10.0, -5.9, -3.0], "r²SCAN+rVV10": [-11.8, -7.3, -4.2], "optB88-vdW": [-7.7, -4.0, -1.3], "RPBE": [-9.1, -5.1, -2.3], "range": [4.1, 3.3, 2.9], "range_without_RPBE": [4.1, 3.3, 2.9]}}, "from_the_gas": {"about": "Of an ideal gas that is trapped at every collision, and then either leaves or takes this step, on 15 sites a nm².", "collisions_per_site_and_s_at_10_Pa": [16000.0, 14000.0, 13000.0], "log10_chance_per_collision": {"rev-vdW-DF2": [0.0, 0.0, 0.0], "r²SCAN+rVV10": [0.0, 0.0, 0.0], "optB88-vdW": [0.0, 0.0, 0.0], "RPBE": [0.0, 0.0, 0.0], "range": [0.0, 0.0, 0.0], "range_without_RPBE": [0.0, 0.0, 0.0]}}}, "in_rev-vdW-DF2": {"apart": {"HCN*": "C to 1 Si; N to 1 Si", "CH*": "C to 3 Si", "N*": "N to 3 Si"}, "along_the_path": {"before": {"eV_against_the_top_on_the_structures_mesh": -0.3, "parting_C1–N3_Å": 1.64, "bonded": "C to 2 Si; N to 3 Si"}, "top": {"eV_against_the_top_on_the_structures_mesh": 0.0, "parting_C1–N3_Å": 2.08, "bonded": "C to 2 Si; N to 3 Si"}, "after": {"eV_against_the_top_on_the_structures_mesh": -1.8, "parting_C1–N3_Å": 2.58, "bonded": "C to 3 Si; N to 3 Si"}}, "at_the_top": {"bonds_to_the_slab_Å": {"C1–Si(l)": [1.87, 1.88], "N3–Si(l)": [1.79, 1.82, 1.86]}, "own_bonds_Å": {"C1–H2": 1.1}, "bader_charge_e": -3.11, "bader_charges_e": {"C1": -1.27, "H2": 0.08, "N3": -1.93}, "work_function_eV": {"the_layer_alone": 4.77, "with_it": 4.42}, "wavenumbers_cm-1": "310i 227 491 542 582 588 739 864 3034", "structure_Å": "C1 0.00 0.00 3.68; H2 -0.02 0.73 4.51; N3 -0.29 0.66 1.73; Si(l) 1.30 0.00 2.32; Si(l) -1.39 -0.58 2.58; Si(l) -0.81 2.27 1.16"}}, "doubts": ["Some of these results are doubtful; see the notes after them."], "notes_on_the_results": {"doubts": ["In rev-vdW-DF2 1 of 5 starts of HCN* didn't stay as they were. The lowest of those moved an atom of the surface by 1.7 Å, 0.62 eV above the given state.", "HCN* on the clean face moves distant atoms of the slab by up to 0.54 Å, so its energy may include a change of the face itself.", "CH* on the clean face moves distant atoms of the slab by up to 0.43 Å, so its energy may include a change of the face itself.", "The top moves an atom of the slab or the layer by 1.09 Å, so it doesn't simply lie on the face as that was cut.", "The clean face's top moves distant atoms of the slab by up to 0.51 Å, so its energy may include a change of the face itself."]}, "run_times": ["a search for a fragment's layers with the learned potential PET-MAD (113 atoms): 3,032 s on 16 vCPUs (AMD EPYC).", "anneals by molecular dynamics, and relaxations with a learned potential, and not DFT (102 atoms): 103 s on one shared H100.", "relaxations with a learned potential, and not DFT (102 atoms): 2 s on one shared H100.", "rev-vdW-DF2 relaxation of a slab in our DFT code, 5 runs (102 atoms): 54 to 123 s each on 16 vCPUs (AMD EPYC).", "rev-vdW-DF2 single point on a slab in our DFT code, with a search for lower electronic states, 4 runs (102 to 105 atoms): 28 to 483 s each on 16 vCPUs (AMD EPYC).", "a search for a fragment's poses with the learned potential PET-MAD (105 atoms): 329 s on 16 vCPUs (AMD EPYC).", "a search for a step's saddles with the learned potential PET-MAD (105 atoms): 1,036 s on 16 vCPUs (AMD EPYC).", "rev-vdW-DF2 search for a saddle and its ends in our DFT code, with the learned potential PET-MAD choosing the steps (105 atoms): 856 s on 16 vCPUs (Intel Xeon).", "r²SCAN+rVV10 single point on a slab in our DFT code, with a search for lower electronic states, 2 runs (102 to 105 atoms): 134 to 154 s each on 16 vCPUs (AMD EPYC).", "optB88-vdW single point on a slab in our DFT code, with a search for lower electronic states, 2 runs (102 to 105 atoms): 44 to 45 s each on 16 vCPUs (AMD EPYC).", "RPBE single point on a slab in our DFT code, with a search for lower electronic states, 2 runs (102 to 105 atoms): 43 to 51 s each on 16 vCPUs (AMD EPYC).", "rev-vdW-DF2 force constants of an adsorbate by finite differences in our DFT code (105 atoms): 367 s on 16 vCPUs (Intel Xeon)."]}